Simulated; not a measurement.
{"formula": "Bi2Sn2S5", "space_group": "P-3m1", "property": "phonon spectrum", "method": {"name": "harmonic phonons by finite displacements in r²SCAN+rVV10", "program": "Our DFT code for the forces and phonopy 4.13 for the interpolation, with our own scripts for the force constants and sums", "known_error": "In our tests of r²SCAN, 11 of 136 crystals with a measured structure had an imaginary mode, and in 7 crystals whose lowest mode was at 20i to 73i cm⁻¹, VASP's lay within 9 cm⁻¹ of it."}, "notes": ["The force constants are from frozen waves at 4 distinct wavevectors, on a superlattice that is at least 8 Å across.", "The LO–TO splitting is from Born charges and ε∞ found by perturbation theory in our DFT code with r²SCAN.", "The zone's boundary is listed only where a wave doubles the cell.", "The dispersion's lines are in the reciprocal axes of the conventional cell, and run from Γ up to the wave that doubles the primitive cell. A point with * is interpolated, which is least sure for the lowest branches, and can make a real mode imaginary. At ζ = 0 the longitudinal modes have their shift for that direction. On a superlattice under 10 Å across, a low mode with * can be off by half or more, as one was in our test of HfVGe.", "A negative frequency is an imaginary one.", "The vibrations are calculated without spin–orbit coupling, which can shift them with such heavy atoms.", "The remaining notes are on the crystal's structure and ground state.", "The ground state's two gaps alone don't show whether spin–orbit coupling has inverted the bands.", "Without spin–orbit coupling, the gap in r²SCAN+rVV10 of a compound of Pb, Bi or Po can be far wider than the real one, as it is in PbTe and Bi₂Te₃.", "With spin–orbit coupling a gap in r²SCAN+rVV10 is usually too narrow, unless the bands are inverted, so it needn't be nearer the real one than the gap without."], "caution": "Some of these results are doubtful; see the notes after them.", "structure": {"cell": {"a": 4.047, "c": 16.063}, "sites": [["Bi", "2c", 0, 0, 0.3269], ["Sn", "2d", "1/3", "2/3", 0.1063], ["S", "1a", 0, 0, 0], ["S", "2d", "1/3", "2/3", 0.4142], ["S", "2d", "1/3", "2/3", 0.79]], "relaxed_in": "r²SCAN+rVV10", "starting_structure": "a calculated one, made by putting other elements into a structure from the Materials Project or the Crystallography Open Database and relaxing it with the learned potential PET-OMat"}, "values": {"has_imaginary_modes": true, "most_imaginary_frequency_cm-1": -47, "most_imaginary_at": "L", "highest_frequency_cm-1": 259, "optical_frequencies_at_gamma_cm-1": [26, 26, 38, 38, 49, 59, 59, 62, 62, 86, 131, 141, 141, 176, 176, 181, 212, 212, 216, 216, 235, 245, 253, 259], "frequencies_at_zone_boundary_cm-1": {"M": [-47, 39, 52, 52, 52, 58, 62, 65, 72, 83, 90, 93, 106, 112, 123, 133, 155, 172, 177, 193, 198, 207, 209, 221, 223, 243, 248], "L": [-47, 36, 52, 52, 53, 57, 62, 65, 72, 79, 91, 92, 107, 111, 133, 133, 150, 164, 179, 196, 205, 205, 211, 216, 223, 243, 248], "A": [13, 13, 22, 24, 24, 41, 41, 41, 59, 59, 71, 71, 89, 131, 132, 132, 179, 179, 210, 210, 217, 217, 226, 238, 245, 254, 259]}, "dispersion_cm-1": {"(ζ, 0, 0)": {"ζ = 0": [0, 0, 0, 26, 26, 38, 43, 49, 59, 59, 62, 86, 131, 141, 141, 169, 176, 181, 203, 212, 216, 216, 235, 243, 245, 253, 259], "ζ = 1/4*": [39, 44, 45, 47, 51, 57, 63, 68, 79, 85, 97, 109, 137, 150, 157, 161, 172, 184, 184, 191, 195, 200, 215, 224, 234, 240, 255], "ζ = 1/2": [-47, 39, 52, 52, 52, 58, 62, 65, 72, 83, 90, 93, 106, 112, 123, 133, 155, 172, 177, 193, 198, 207, 209, 221, 223, 243, 248]}, "(ζ, ζ, 0)": {"ζ = 0": [0, 0, 0, 26, 26, 38, 43, 49, 59, 59, 62, 86, 131, 141, 141, 169, 176, 181, 203, 212, 216, 216, 235, 243, 245, 253, 259], "ζ = 1/3*": [46, 48, 48, 52, 61, 61, 82, 84, 84, 101, 101, 105, 142, 151, 151, 158, 164, 164, 167, 172, 172, 191, 195, 195, 205, 222, 222], "ζ = 1/2": [-47, 39, 52, 52, 52, 58, 62, 65, 72, 83, 90, 93, 106, 112, 123, 133, 155, 172, 177, 193, 198, 207, 209, 221, 223, 243, 248]}, "(0, 0, ζ)": {"ζ = 0": [0, 0, 0, 26, 26, 38, 38, 49, 59, 59, 62, 62, 87, 131, 141, 141, 176, 176, 212, 212, 216, 216, 226, 237, 245, 254, 259], "ζ = 1/4*": [9, 9, 14, 25, 25, 40, 40, 46, 59, 59, 66, 66, 88, 131, 137, 137, 178, 178, 211, 211, 217, 217, 226, 238, 245, 254, 259], "ζ = 1/2": [13, 13, 22, 24, 24, 41, 41, 41, 59, 59, 71, 71, 89, 131, 132, 132, 179, 179, 210, 210, 217, 217, 226, 238, 245, 254, 259]}}, "density_of_states": {"bin_width_cm-1": 20, "percent_of_modes": [0, 3, 19, 10, 7, 7, 6, 6, 10, 12, 8, 8, 5], "percent_imaginary": 0.5}, "mean_frequency_cm-1": null, "zero_point_energy_meV_per_atom": null, "vibrational_entropy_J_per_K_mol_atoms": null, "isochoric_heat_capacity_J_per_K_mol_atoms": null}, "ground_state": {"method": "r²SCAN+rVV10", "program": "our DFT code", "energy_above_hull_meV_per_atom": 58, "magnetic_order": "none"}, "notes_on_the_results": {"notes": ["There are imaginary modes at 2 of the 4 wavevectors that were calculated. The lowest calculated mode is 47i cm⁻¹ at L. It has 50% of its kinetic energy on Sn and 44% on S. S moves furthest. So the crystal would distort at 0 K, unless zero-point motion prevents it. Heat can make such a structure stable, which harmonic phonons can't show.", "The optical frequencies at Γ are without the shift of the longitudinal modes, which takes none above the highest.", "The sums over the modes don't count as values, since they need every mode to be real. With every imaginary mode, which is 0.5% of all, taken as a real one of the same size, the sums over the zone give a mean frequency of 133 cm⁻¹, a zero-point energy of 24.7 meV per atom, and at 298 K an entropy of 40.7 and a heat capacity of 23.9 J/(K·mol of atoms)."]}, "run_times": {"this_property": ["Our DFT code, r²SCAN+rVV10 single point (9 atoms, 288 k-points): 12 s on 4 vCPUs (AMD EPYC).", "Our DFT code, r²SCAN+rVV10 single point, 36 runs: from 15 s (9 atoms, 288 k-points) to 37 s (18 atoms, 144 k-points) on 16 vCPUs (AMD EPYC), summing to 16 min.", "Our DFT code, r²SCAN DFPT permittivity and Born charges with their ground state (9 atoms, 225 k-points, 1,152-point k-mesh for the density and further k-points of its own for the field's response): 2.9 min on 4 vCPUs (Intel Xeon 6975P-C).", "phonopy, phonon spectrum and thermal properties from given force constants (9 atoms): 2 s on 4 vCPUs (AMD EPYC).", "phonopy, phonon density of states from given force constants (9 atoms): 2 s on 4 vCPUs (AMD EPYC).", "phonopy, phonon dispersion from given force constants (9 atoms): 2 s on 4 vCPUs (AMD EPYC).", "Together these used 4.4 vCPU-hours."]}}